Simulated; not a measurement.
{"formula": "K7PbBi2B15O30", "space_group": "R32", "property": "surface energy and band edges", "of": {"face": "(1 0 -1 1)", "terminations": ["K (out of KO), with Pb (out of KPb) at 0.11 Å, O (out of KO) at 0.27 Å and O at 1.25 Å beneath it as cut", "K (out of KO), with K (out of KPb) at 0.11 Å, O (out of KO) at 0.27 Å and O at 1.25 Å beneath it as cut"]}, "method": {"name": "r²SCAN on a slab", "program": "dft"}, "notes": ["The cut isn't flat, but goes round some atoms.", "The cut breaks 14.0 K–O (2.78 to 3.54 Å), 3.5 Pb–O (2.57 Å) and 2.3 Bi–O (2.37 Å) bonds per nm², for the two new faces together.", "The slab's two sides differ, so its energy and stress are their means, and any pair of numbers is in the order of the terminations.", "The slab is bare and stoichiometric. A learned potential (PET-OMat) chose its cut.", "The values leave out spin–orbit coupling.", "The remaining notes are on the crystal's structure and ground state.", "With spin–orbit coupling a gap in r²SCAN is usually too narrow, so it needn't be nearer the real one than the gap without."], "caution": "Some of these results are doubtful; see the notes after them.", "values": {"mean_surface_energy_J_per_m2": null, "ionisation_energy_eV": null, "electron_affinity_eV": null}, "structure": {"cell": {"a": 13.327, "c": 15.397}, "sites": [["K", "3a", 0, 0, 0], ["K", "9d", 0.4878, 0, 0], ["K", "9e", 0.4721, 0, 0.5], ["Pb", "3b", 0, 0, 0.5], ["Bi", "6c", 0, 0, 0.265], ["B", "9d", 0.7485, 0, 0], ["B", "18f", 0.083, 0.557, 0.2839], ["B", "18f", 0.0971, 0.5634, 0.7993], ["O", "18f", 0.0094, 0.8186, 0.0771], ["O", "18f", 0.0185, 0.4952, 0.2117], ["O", "18f", 0.034, 0.5974, 0.3432], ["O", "18f", 0.0493, 0.1434, 0.6265], ["O", "18f", 0.0579, 0.1766, 0.1958]], "relaxed_in": "r²SCAN", "starting_structure": "a calculated one from the Materials Cloud three-dimensional crystals database, as copied in the data set Massive Atomic Diversity", "slab": {"atoms": 165, "thickness_A": 27.7, "surface_cell": {"a": 9.25, "b": 9.25, "gamma": 92.2}}}, "ground_state": {"method": "r²SCAN", "program": "dft", "energy_above_hull_meV_per_atom": 19, "magnetic_order": "none"}, "notes_on_the_results": {"notes": ["As cut, the slab has an electric field inside, from a polar cut or from charge that passes between its sides, and it wasn't relaxed. Another termination of this face needn't have one. Such a field tilts a slab's levels, and makes its energy depend on its thickness. So its figures are unreliable, and none is given as a value.", "The remaining notes are on the crystal's structure and ground state.", "The ground state's band edges weren't searched for again with spin–orbit coupling, so its gap with that may be too wide.", "Without spin–orbit coupling, a wide gap in r²SCAN of an oxide of Bi is typically within about 10% of the measured edge of absorption."], "on_the_method": {"known_error": "None applies, since it gives no value."}}, "run_times": {"this_property": ["The learned potential PET-OMat, first guess at the structure, which DFT may not use (55 atoms): 17 s on 4 vCPUs (AMD EPYC).", "The learned potential PET-OMat, screening and relaxations of candidate slabs, 7 runs: from 9 s (at most 128 atoms) to 26 min (at most 200 atoms, 5 faces) on 16 vCPUs, summing to 58 min.", "r²SCAN single point, 17 runs: from 9 s (55 atoms, 3×3×3 k-mesh) to 9.6 min (165 atoms, 25 k-points, cell with vacuum) on 16 vCPUs, summing to 55 min.", "r²SCAN single point, 2 runs (55 atoms, 20 k-points): 27 to 32 s each on 4 vCPUs (AMD EPYC).", "r²SCAN relaxation in a fixed cell, 3 runs (cell with vacuum): from 53 s (110 atoms, 4 k-points, 8 steps) to 1.9 min (165 atoms, 4 k-points, 10 steps) on 16 vCPUs (AMD EPYC), summing to 4.4 min.", "r²SCAN single point with band energies, 2 runs: 11 s (55 atoms, 3×3×3 k-mesh, bands at 1 k-point) and 5.7 min (165 atoms, 6 k-points, bands at 12 k-points, cell with vacuum) on 16 vCPUs.", "r²SCAN single point with band energies (55 atoms, 2×2×2 k-mesh, bands at 1 k-point): 14 s on 4 vCPUs (AMD EPYC).", "HSE06 single point (55 atoms, 2×2×2 k-mesh): 27 s on 16 vCPUs (AMD EPYC).", "Together these used 33 vCPU-hours.", "These runs were for 6 cuts of its faces together."]}}